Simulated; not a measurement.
{"series": "Ions by the loss of Cl from TiCl2Brₙ, in the gas", "what_changes": "the number of Br ligands, n", "about": "These values are gathered from the members' own records, and the series may have further members that aren't given here. A pair of members is compared in the methods that have both. The methods disagree on it if two put it in opposite orders, each by more than any stated margin, and it's otherwise too close to tell if one is within that margin. Signs are counted likewise. A percentage is null where the mean size is within the margin. Agreement between methods doesn't show that they're right.", "quantities": [{"quantity": "the threshold at 0 K of dissociative attachment, with the electron on what is lost, in eV", "methods_and_checks": ["A threshold is the least energy that an electron has to bring for the parts at rest, with no barrier or resonance calculated, and a negative one means that the step gives out energy. Single points in PySCF, in a triple-zeta basis with diffuse functions (quadruple zeta for CCSD(T)), on ωB97X-D3(BJ) structures, with a shared spin–orbit shift and, unless the value is vertical, zero-point energy. A member may never have been made. Each ion has the lowest form that any start reached. Other isomers weren't searched for, and may lie lower. Thresholds of attachment aren't checked against measurements."], "members": [{"member": "e⁻ + TiCl2Br → TiClBr + Cl⁻", "ωB97M-V": 0.76, "PBE0-D3(BJ)": 0.92, "r²SCAN-D4": 1.1, "B2GP-PLYP-D3(BJ)": 0.94, "CCSD(T)": 1.01}, {"member": "e⁻ + TiCl2Br2 → TiClBr2 + Cl⁻", "note": "ωB97M-V is 0.45 eV from CCSD(T) for this value, so the main value is unsure. CCSD(T) is unsure, since its triples move it by 0.68 eV for this value.", "ωB97M-V": 0.02, "PBE0-D3(BJ)": 0.28, "r²SCAN-D4": 0.59, "B2GP-PLYP-D3(BJ)": 0.58, "CCSD(T)": 0.47}], "agreement": {"margin": 0.05, "all methods": {"on_each_member's_sign": {"agree": 1, "disagree": 0, "too_close_to_tell": 1}, "on_each_pair's_order": {"agree": 1, "disagree": 0}}, "PBE0-D3(BJ) against ωB97M-V": {"on_each_member's_sign": {"agree": 1, "disagree": 0, "too_close_to_tell": 1}, "on_each_pair's_order": {"agree": 1, "disagree": 0}, "mean_difference": 0.21, "mean_absolute_difference_as_percent_of_the_mean_size": 53.8, "mean_absolute_difference_in_changes_between_members_as_percent_of_their_mean_size": 13.5}, "r²SCAN-D4 against ωB97M-V": {"on_each_member's_sign": {"agree": 1, "disagree": 0, "too_close_to_tell": 1}, "on_each_pair's_order": {"agree": 1, "disagree": 0}, "mean_difference": 0.455, "mean_absolute_difference_as_percent_of_the_mean_size": 116.7, "mean_absolute_difference_in_changes_between_members_as_percent_of_their_mean_size": 31.1}, "B2GP-PLYP-D3(BJ) against ωB97M-V": {"on_each_member's_sign": {"agree": 1, "disagree": 0, "too_close_to_tell": 1}, "on_each_pair's_order": {"agree": 1, "disagree": 0}, "mean_difference": 0.37, "mean_absolute_difference_as_percent_of_the_mean_size": 94.9, "mean_absolute_difference_in_changes_between_members_as_percent_of_their_mean_size": 51.4}, "CCSD(T) against ωB97M-V": {"on_each_member's_sign": {"agree": 1, "disagree": 0, "too_close_to_tell": 1}, "on_each_pair's_order": {"agree": 1, "disagree": 0}, "mean_difference": 0.35, "mean_absolute_difference_as_percent_of_the_mean_size": 89.7, "mean_absolute_difference_in_changes_between_members_as_percent_of_their_mean_size": 27.0}}}, {"quantity": "the threshold at 0 K of dissociative ionisation, in eV", "methods_and_checks": ["A threshold is the least energy that an electron has to bring for the parts at rest, with no barrier or resonance calculated, and a negative one means that the step gives out energy. Single points in PySCF, in a triple-zeta basis with diffuse functions (quadruple zeta for CCSD(T)), on ωB97X-D3(BJ) structures, with a shared spin–orbit shift and, unless the value is vertical, zero-point energy. A member may never have been made. Each ion has the lowest form that any start reached. Other isomers weren't searched for, and may lie lower. The check that follows covers only the members that are marked as within it. On 16 measured thresholds of dissociative ionisation (of halomethanes, three hydrides and three carbonyls), ωB97M-V is off by a mean of 0.25 eV (2.1%), which passes the limit of 3% that was set beforehand, as do its trends."], "members": [{"member": "e⁻ + TiCl2Br → TiClBr⁺ + Cl + 2 e⁻", "ωB97M-V": 12.47, "PBE0-D3(BJ)": 12.45, "r²SCAN-D4": 12.54, "B2GP-PLYP-D3(BJ)": 12.49, "CCSD(T)": 12.58}, {"member": "e⁻ + TiCl2Br2 → TiClBr2⁺ + Cl + 2 e⁻", "ωB97M-V": 12.62, "PBE0-D3(BJ)": 12.57, "r²SCAN-D4": 12.62, "B2GP-PLYP-D3(BJ)": 12.54, "CCSD(T)": 12.6}], "agreement": {"margin": 0.05, "all methods": {"on_each_member's_sign": {"agree": 2, "disagree": 0}, "on_each_pair's_order": {"agree": 0, "disagree": 0, "too_close_to_tell": 1}}, "PBE0-D3(BJ) against ωB97M-V": {"on_each_member's_sign": {"agree": 2, "disagree": 0}, "on_each_pair's_order": {"agree": 1, "disagree": 0}, "mean_difference": -0.035, "mean_absolute_difference_as_percent_of_the_mean_size": 0.3, "mean_absolute_difference_in_changes_between_members_as_percent_of_their_mean_size": 20.0}, "r²SCAN-D4 against ωB97M-V": {"on_each_member's_sign": {"agree": 2, "disagree": 0}, "on_each_pair's_order": {"agree": 1, "disagree": 0}, "mean_difference": 0.035, "mean_absolute_difference_as_percent_of_the_mean_size": 0.3, "mean_absolute_difference_in_changes_between_members_as_percent_of_their_mean_size": 46.7}, "B2GP-PLYP-D3(BJ) against ωB97M-V": {"on_each_member's_sign": {"agree": 2, "disagree": 0}, "on_each_pair's_order": {"agree": 0, "disagree": 0, "too_close_to_tell": 1}, "mean_difference": -0.03, "mean_absolute_difference_as_percent_of_the_mean_size": 0.4, "mean_absolute_difference_in_changes_between_members_as_percent_of_their_mean_size": 66.7}, "CCSD(T) against ωB97M-V": {"on_each_member's_sign": {"agree": 2, "disagree": 0}, "on_each_pair's_order": {"agree": 0, "disagree": 0, "too_close_to_tell": 1}, "mean_difference": 0.045, "mean_absolute_difference_as_percent_of_the_mean_size": 0.5, "mean_absolute_difference_in_changes_between_members_as_percent_of_their_mean_size": 86.7}}}, {"quantity": "the threshold at 0 K of dissociative attachment, with the electron on what remains, in eV", "methods_and_checks": ["A threshold is the least energy that an electron has to bring for the parts at rest, with no barrier or resonance calculated, and a negative one means that the step gives out energy. Single points in PySCF, in a triple-zeta basis with diffuse functions (quadruple zeta for CCSD(T)), on ωB97X-D3(BJ) structures, with a shared spin–orbit shift and, unless the value is vertical, zero-point energy. A member may never have been made. Each ion has the lowest form that any start reached. Other isomers weren't searched for, and may lie lower. Thresholds of attachment aren't checked against measurements."], "members": [{"member": "e⁻ + TiCl2Br → TiClBr⁻ + Cl", "note": "The methods disagree on the spin of TiClBr⁻: in CCSD(T) the doublet, at the neutral's structure, is 0.15 eV below the relaxed quartet that is given, in electronic energy. The methods disagree on the spin of TiClBr⁻: the doublet is lower in ωB97M-V, by up to 0.13 eV. The relaxed TiClBr⁻ is taken as the quartet in every method.", "ωB97M-V": 3.03, "PBE0-D3(BJ)": 3.02, "r²SCAN-D4": 3.22, "B2GP-PLYP-D3(BJ)": 3.18, "CCSD(T)": 3.31}, {"member": "e⁻ + TiCl2Br2 → TiClBr2⁻ + Cl", "note": "ωB97M-V is 0.63 eV from CCSD(T) for this value, so the main value is unsure. CCSD(T) is unsure, since its triples move it by 1.10 eV for this value.", "ωB97M-V": 1.23, "PBE0-D3(BJ)": 1.6, "r²SCAN-D4": 2.17, "B2GP-PLYP-D3(BJ)": 1.95, "CCSD(T)": 1.86}], "agreement": {"margin": 0.05, "all methods": {"on_each_member's_sign": {"agree": 2, "disagree": 0}, "on_each_pair's_order": {"agree": 1, "disagree": 0}}, "PBE0-D3(BJ) against ωB97M-V": {"on_each_member's_sign": {"agree": 2, "disagree": 0}, "on_each_pair's_order": {"agree": 1, "disagree": 0}, "mean_difference": 0.18, "mean_absolute_difference_as_percent_of_the_mean_size": 8.9, "mean_absolute_difference_in_changes_between_members_as_percent_of_their_mean_size": 21.1}, "r²SCAN-D4 against ωB97M-V": {"on_each_member's_sign": {"agree": 2, "disagree": 0}, "on_each_pair's_order": {"agree": 1, "disagree": 0}, "mean_difference": 0.565, "mean_absolute_difference_as_percent_of_the_mean_size": 26.5, "mean_absolute_difference_in_changes_between_members_as_percent_of_their_mean_size": 41.7}, "B2GP-PLYP-D3(BJ) against ωB97M-V": {"on_each_member's_sign": {"agree": 2, "disagree": 0}, "on_each_pair's_order": {"agree": 1, "disagree": 0}, "mean_difference": 0.435, "mean_absolute_difference_as_percent_of_the_mean_size": 20.4, "mean_absolute_difference_in_changes_between_members_as_percent_of_their_mean_size": 31.7}, "CCSD(T) against ωB97M-V": {"on_each_member's_sign": {"agree": 2, "disagree": 0}, "on_each_pair's_order": {"agree": 1, "disagree": 0}, "mean_difference": 0.455, "mean_absolute_difference_as_percent_of_the_mean_size": 21.4, "mean_absolute_difference_in_changes_between_members_as_percent_of_their_mean_size": 19.4}}}]}